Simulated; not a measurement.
{"formula": "Sr2IrCu3Ga4", "space_group": "P-4m2", "property": "electric field gradients and quadrupole couplings", "method": {"name": "r²SCAN", "program": "our DFT code", "known_error": "In our tests on 74 crystals, 83 quadrupole couplings of various elements lay typically 10% from the measured ones, and within 25% four times in five, though small ones can be far off."}, "notes": ["The gradients are for atoms at rest. Vzz is the tensor's principal value of largest size. A coupling is the size of eQVzz/h, for the isotope's tabulated quadrupole moment Q (Stone, IAEA, INDC(NDS)-0833, 2021). A site's number counts its element's sites in the structure's order. The gradients are calculated with harder PAW data than usual, which can change the gradients at elements other than Ir by about a tenth.", "Spin–orbit coupling is left out, which can move the gradients at and beside Ir. In our tests it moved some heavy elements' by next to nothing, and Bi's in Bi₂Se₃ by over half.", "The gradient at Ir is less sure than the known error says. In our repeats of gradients over 0.3 × 10²¹ V/m² that passed our other checks, our DFT code's and VASP's sizes differed by over a quarter at 17 of 48 sites of Ni and 12 of 44 of Ir, against 4% of all others."], "caution": "Some of these results are doubtful; see the notes after them.", "values": {"sites": {"Sr": {"Vzz_1e21_V_per_m2": -0.68, "asymmetry": 0.87, "isotope": "87Sr", "quadrupole_coupling_size_MHz": 5.04, "highest_NQR_line_MHz": 0.786}, "Cu1": {"Vzz_1e21_V_per_m2": 3.24, "asymmetry": 0.0, "isotope": "63Cu", "quadrupole_coupling_size_MHz": 17.2, "highest_NQR_line_MHz": 8.61}, "Cu2": {"Vzz_1e21_V_per_m2": -1.21, "asymmetry": 0.02, "isotope": "63Cu", "quadrupole_coupling_size_MHz": 6.45, "highest_NQR_line_MHz": 3.22}, "Ga1": {"Vzz_1e21_V_per_m2": -4.8, "asymmetry": 0.0, "isotope": "69Ga", "quadrupole_coupling_size_MHz": 19.9, "highest_NQR_line_MHz": 9.93}, "Ga2": {"Vzz_1e21_V_per_m2": -5.21, "asymmetry": 0.0, "isotope": "69Ga", "quadrupole_coupling_size_MHz": 21.5, "highest_NQR_line_MHz": 10.8}, "Ga3": {"Vzz_1e21_V_per_m2": 5.37, "asymmetry": 0.39, "isotope": "69Ga", "quadrupole_coupling_size_MHz": 22.2, "highest_NQR_line_MHz": 11.4}}}, "structure": {"cell": {"a": 4.211, "c": 10.568}, "sites": [["Sr", "2g", 0, 0.5, 0.2501], ["Ir", "1a", 0, 0, 0], ["Cu", "1b", 0.5, 0.5, 0], ["Cu", "2g", 0, 0.5, 0.6302], ["Ga", "1c", 0.5, 0.5, 0.5], ["Ga", "1d", 0, 0, 0.5], ["Ga", "2g", 0, 0.5, 0.8761]], "relaxed_in": "r²SCAN", "starting_structure": "a calculated one from the Alexandria database"}, "ground_state": {"method": "r²SCAN", "program": "our DFT code", "energy_above_hull_meV_per_atom": 53, "magnetic_order": "none"}, "notes_on_the_results": {"notes": ["At Ir, a coarser mesh of k-points changes the gradient by 22%.", "By Löwdin's projections, Ir's d orbitals hold 8.14 electrons, and dxy + dx²−y² − (dxz + dyz)/2 − dz² is −0.17, with z along the axis of Vzz. These counts move charge from anions to cations, so they compare only between sites with like neighbours, and to about 0.03 electron. A positive imbalance makes Vzz more positive, but uneven p orbitals, which aren't counted, often outweigh it.", "At Sr, Cu1, Cu2, Ga1, Ga2 and Ga3, a coarser mesh of k-points may change the gradient by up to a quarter, or by 0.04 × 10²¹ V/m² where it is small.", "Where the asymmetry is near 1, Vzz's sign and axis say little."]}, "run_times": {"this_property": ["Our DFT code, r²SCAN single point with electric field gradients (10 atoms, 2,250 k-points, 800 eV cutoff): 2.4 min on 16 vCPUs (AMD EPYC).", "Our DFT code, r²SCAN single point with electric field gradients (10 atoms, 968 k-points, 800 eV cutoff): 3.9 min on 4 vCPUs (AMD EPYC).", "Our DFT code, r²SCAN single point (10 atoms, 486 k-points): 44 s on 4 vCPUs (AMD EPYC).", "Together these used 57 vCPU-minutes."]}}